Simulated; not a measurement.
{"formula": "K3Y2TiS6", "space_group": "C2/m", "property": "relaxed structure and formation energy", "method": {"name": "r²SCAN", "program": "dft", "known_error": "On compounds other than oxides and halides in our tests, it missed measured formation enthalpies by 0.06 eV per atom and volumes by 1.6% on average. Its competing phases and elements may have used any of our builds. Put on one zero, their energies agreed within 0.13 meV per atom in nine of ten, but about one magnetic run in fifty ended in another state."}, "notes": ["A learned potential took the relaxation's first steps, and DFT finished it. No distortion of lower symmetry was looked for, except any that an order of spins or orbitals brings, so the crystal may be unstable against one.", "The hull is built from a list of measured and predicted phases of these elements, in the same method. Most of those were relaxed by a learned potential and then loosely by DFT, which in a few left the potential's cell as it was.", "In our tests the cohesive energies of 22 transition metals missed by 0.4 eV per atom on average, and a compound carries its elements' errors in proportion.", "A label such as K1 counts that element's sites, in the structure's order.", "The formation energy is relative to bcc K, hcp Y (ferromagnetic in r²SCAN, unlike the real metal; the moments lower that metal by about 40 meV per Y atom), ω-Ti (lower in r²SCAN than its usual form) and orthorhombic S₈.", "Our list of phases has no other structure of this formula, so none was compared.", "Its gap is called direct or indirect in the zone of the magnetic cell, which is twice as large as the crystal's primitive cell and folds its bands.", "r²SCAN can choose the wrong magnetic order, or give one to a crystal that really has none."], "caution": "Some of these results are doubtful; see the notes after them.", "structure": {"cell": {"a": 6.804, "b": 11.84, "c": 7.634, "beta": 107.18}, "sites": [["K", "2a", 0, 0, 0], ["K", "4g", 0, 0.3313, 0], ["Y", "4h", 0, 0.1686, 0.5], ["Ti", "2d", 0, 0.5, 0.5], ["S", "4i", 0.2539, 0, 0.694], ["S", "8j", 0.2257, 0.3416, 0.6991]], "relaxed_in": "r²SCAN", "before_relaxation": {"source": "a calculated one from the Alexandria database", "space_group": "C2/m", "cell": {"a": 6.818, "b": 11.816, "c": 7.691, "beta": 107.21}, "sites": [["K", "2a", 0, 0, 0], ["K", "4g", 0, 0.3304, 0], ["Y", "4h", 0, 0.1667, 0.5], ["Ti", "2d", 0, 0.5, 0.5], ["S", "4i", 0.2533, 0, 0.6967], ["S", "8j", 0.2224, 0.3434, 0.6969]]}}, "values": {"formation_energy_eV_per_atom": -1.961, "energy_above_hull_meV_per_atom": 41, "cohesive_energy_eV_per_atom": 4.73, "band_gap_eV": 0.64, "gap_is_direct": true, "least_direct_gap_eV": 0.64, "density_g_per_cm3": 3.03, "volume_Å3_per_atom": 24.48, "magnetic_order": "antiferromagnetic", "kind_of_order_is_decided_in_this_method": false, "net_moment_μB_per_formula_unit": 0.0, "dimensions_of_bonding": 3, "is_polar": false, "nearest_neighbours_Å": {"Ti–S": 2.54, "Y–S": 2.74, "K–S": 3.12}, "neighbours": {"K1": "6 S (4 at 3.12 and 2 at 3.29 Å) [KS₆ octahedron, angles 74 to 106°]", "K2": "6 S (2 at 3.12, 2 at 3.15 and 2 at 3.23 Å) [KS₆ octahedron, angles 72 to 105°]", "Y": "6 S (4 at 2.74 and 2 at 2.77 Å) [YS₆ octahedron, angles 81 to 95°]", "Ti": "6 S (2 at 2.54 and 4 at 2.61 Å) [TiS₆ octahedron]", "S1": "1 Ti at 2.54 Å, 2 Y at 2.77 Å and 3 K (2 at 3.15 and 1 at 3.29 Å)", "S2": "1 Ti at 2.61 Å, 2 Y at 2.74 Å and 3 K (2 at 3.12 and 1 at 3.23 Å)"}, "shortest_distances_of_other_pairs_Å": {"K–K": 3.91, "Y–Y": 3.91, "Y–Ti": 3.92}, "lowest_mixture_of_other_formulas": [{"formula": "KYS2", "space_group": "R-3m", "share_of_atoms": 0.667, "formation_energy_eV_per_atom": -2.189, "structure_is_from": "the Materials Project"}, {"formula": "K5Ti2S6", "space_group": "C2/c", "share_of_atoms": 0.197, "formation_energy_eV_per_atom": -1.588, "structure_is_from": "Alexandria"}, {"formula": "KTi12S16", "space_group": "P-1", "share_of_atoms": 0.11, "formation_energy_eV_per_atom": -1.688, "structure_is_by_analogy": true}, {"formula": "KTi2S4", "space_group": "Pmmn", "share_of_atoms": 0.026, "formation_energy_eV_per_atom": -1.649, "structure_is_by_analogy": true}], "energy_above_that_mixture_meV_per_atom": 41}, "notes_on_the_results": {"notes": ["The lowest orders that were compared lie within 1 meV per magnetic atom of each other, so in this method the crystal would order only below about 10 K, if at all, unless other pairs of spins couple more strongly.", "Through its 6 S, Y shares edges with 3 Y and 3 Ti. Through its 6 S, Ti shares edges with 6 Y. That count leaves out K.", "The magnetic order is undecided, since the lowest states are too close to rank with confidence.", "The gap depends on the order: in r²SCAN and on the same k-points, another state, with a net moment of 1.0 μB per formula unit, has a gap that is 0.11 eV narrower.", "Without a U, the gap in r²SCAN of a compound with moments on an open d shell can be several times too narrow."]}, "run_times": {"relaxation_and_ground_state": ["The learned potential PET-MAD, first guess at the structure, which DFT may not use (12 atoms): 15 s on 4 vCPUs (AMD EPYC).", "r²SCAN single point, 2 runs (12 atoms): 17 s (32 k-points, spin-polarised) and 20 s (80 k-points, light settings) on 4 vCPUs (Intel Xeon).", "r²SCAN single point, 13 runs (spin-polarised): from 10 s (12 atoms, 80 k-points, light settings) to 45 s (24 atoms, 40 k-points, light settings) on 16 vCPUs, summing to 4.9 min.", "r²SCAN relaxation (12 atoms, 63 k-points, spin-polarised, 5 steps): 31 s on 16 vCPUs (Intel Xeon).", "r²SCAN single point with band energies, 2 runs (24 atoms, 80 k-points, spin-polarised): 30 s (bands at 30 k-points) and 67 s (bands at 77 k-points) on 16 vCPUs.", "Together these used 1.9 vCPU-hours."]}}